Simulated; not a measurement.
{"material": "amorphous SiO₂/largely crystalline HfO₂ with an oxide layer of 50% Lu and 50% Nb", "family": "dipole layers between amorphous silica and largely crystalline hafnia", "design": {"dopant": "Nb", "codopant": "Lu", "share": 50}, "added_cations_1e14_per_cm2": {"Lu": 3.63, "Nb": 3.63}, "method": "Learned potentials made this structure. NEP89 quenched the two films, and PET-MAD relaxed them, and then, with every mass set to 25 u, melted the middle of the stack at 5000 K, held it at 3200 K for 4.5 ps, cooled it to 1400 K in 9 ps and then to 100 K, and relaxed it. r²SCAN at 500 eV (PAW, Γ point, dipole correction) then relaxed it for up to 12 steps, towards 0.12 eV/Å. Atoms tagged 0 stayed where the potentials put them, and those tagged 2 moved as one body. The undoped stacks' and crystalline oxides' values were calculated beforehand in the DFT code, with the same PAW files. A threshold shift is the vacuum step of a blank, which is the same stack with a layer of HfO₂, less this stack's.", "check_against_measurements": "This method missed its check: for six elements, differences between mean shifts were 0.32 V off, where 0.25 was allowed and predicting no change gives 0.44. That supports a large change's direction, and not its size. The other quantities are unchecked. No measured shift was compared for Lu. No measured shift was compared for Nb.", "limits": "There is no silicon channel, gate metal or fixed charge, and the layer was put at the interface by hand. The potentials have no explicit long-range electrostatics. PET-MAD's energies favour large dipoles more than r²SCAN's do, so it probably exaggerates differences between layers. The slab's free faces can set its gap. The melt's height is fixed by an assumed volume for each oxide, which the added thickness mostly repeats.", "note": "This is one small glass. Its step scatters from glass to glass by 0.6 to 1.2 V, depending on the layer, so only the mean of many is a prediction. A state's shares are as the DFT code divides it among the atoms, and another division would give other shares.", "zero_of_the_shifts": "The blank only adds HfO₂ to HfO₂, which should shift nothing, yet its vacuum step lies 0.26 ± 0.05 V from that of the stack with no layer, for an unknown cause. So the zero of these shifts is unsure by about that much, and those from the blank were mostly more negative than the measured ones.", "threshold_shift_of_all_cells_V": {"mean": 0.104, "standard_error": 0.074, "cells": 128, "mean_from_the_stack_with_no_layer": 0.369}, "r2SCAN": {"vacuum_step_hafnia_less_silica_eV": -2.231, "slab_gap_eV": 2.995, "highest_filled_state_shares": {"O": 0.93, "Si": 0.03, "Hf": 0.0, "Lu": 0.03, "Nb": 0.0}, "lowest_empty_state_shares": {"O": 0.32, "Si": 0.01, "Hf": 0.02, "Lu": 0.0, "Nb": 0.65}, "threshold_shift_V": 0.454, "largest_force_left_eV_per_angstrom": 0.112, "dopants": {"Lu": {"effective_coordination_number": 5.28, "oxygen_bond_angstrom": 2.24, "share_of_its_oxygens_on_Si": 0.45, "share_of_its_oxygens_on_Hf": 0.64}, "Nb": {"effective_coordination_number": 4.69, "oxygen_bond_angstrom": 1.932, "share_of_its_oxygens_on_Si": 0.26, "share_of_its_oxygens_on_Hf": 0.58}}, "Si_O_Si_bridges": 40, "oxygens_on_one_Si": 16, "O_O_bonds": 0}, "structure_from_the_learned_potentials": {"cell_angstrom": [10.5, 10.5, 30.0], "elements": "O O Si O Si Si Si O O O O Si O O O O O O O Si O Si O Si O Si Si O O Si O Si O O O O O Si O O Si O Si Si O O Si O O O O Si Si O O O Si O Si O O O O O O O O Si O Si Si O O O O O Hf O O Hf Hf Hf O O Hf O O O O O Hf O O Hf Hf Hf Hf O O O O O Hf O Hf O O O Hf O O O O O O O Hf Hf Hf Hf Hf O Hf Hf O O O O O O Hf O O Hf O O O Hf O O Hf O O O O O Lu Lu O O O O O O Lu Lu O O Nb O Nb O O O O Nb O Nb", "tags": "101011100100100101101010100100100100001110111010000001001110011101100010112121111111211222211212121111211221211222221111112121111111211112211111111111111111111111111111", "positions_angstrom": [[3.678, 1.329, 10.067], [4.858, 1.587, 7.721], [4.89, 6.769, 9.626], [4.294, 5.002, 6.799], [10.12, 6.227, 11.28], [4.226, 0.815, 11.486], [1.457, 0.433, 12.789], [9.667, 4.363, 6.204], [8.791, 8.791, 8.347], [0.385, 1.042, 11.64], [9.619, 6.216, 7.867], [8.195, 3.984, 6.824], [3.866, 5.986, 10.622], [8.882, 0.385, 5.252], [7.023, 5.058, 6.468], [9.367, 4.94, 10.634], [2.601, 3.229, 5.988], [2.905, 0.176, 12.16], [8.715, 2.508, 10.901], [2.325, 1.642, 6.088], [0.886, 6.942, 14.336], [7.65, 1.052, 6.098], [5.882, 6.267, 14.184], [9.894, 7.629, 8.603], [3.714, 7.58, 15.282], [5.708, 5.776, 7.056], [1.197, 8.036, 6.328], [6.73, 2.625, 16.111], [0.794, 8.129, 7.925], [0.125, 5.529, 6.773], [5.786, 7.747, 10.544], [8.999, 10.402, 8.353], [2.305, 1.253, 7.692], [0.094, 5.922, 17.031], [0.942, 1.291, 5.346], [7.701, 0.554, 7.65], [5.988, 5.991, 8.644], [3.509, 1.893, 8.598], [7.189, 8.576, 12.63], [9.247, 6.593, 12.563], [2.873, 5.426, 11.786], [0.524, 9.231, 5.475], [5.783, 8.715, 11.847], [4.451, 7.029, 13.916], [1.204, 5.738, 11.547], [8.339, 3.732, 8.421], [0.5, 8.466, 14.532], [3.242, 3.494, 8.608], [4.696, 9.592, 7.164], [5.389, 7.23, 6.394], [7.774, 2.646, 6.045], [4.857, 0.524, 6.463], [4.173, 8.086, 7.072], [8.312, 5.699, 15.475], [3.883, 7.493, 8.566], [3.593, 0.827, 5.479], [9.287, 3.577, 9.738], [4.848, 2.028, 12.355], [9.26, 5.119, 16.705], [1.544, 5.079, 7.433], [6.196, 0.616, 5.565], [6.399, 0.66, 14.221], [2.84, 3.84, 11.793], [10.121, 7.422, 10.189], [0.556, 6.672, 5.707], [9.162, 0.202, 9.897], [0.957, 9.545, 13.382], [10.387, 0.167, 5.832], [2.803, 8.039, 6.211], [2.924, 4.26, 7.203], [9.252, 1.015, 11.255], [10.269, 0.291, 7.443], [2.679, 2.846, 22.096], [8.379, 1.125, 21.967], [6.017, 4.594, 22.924], [3.41, 0.985, 20.054], [1.742, 6.341, 23.901], [4.97, 6.363, 21.311], [7.843, 9.679, 20.434], [7.888, 7.058, 13.925], [2.919, 2.288, 16.177], [4.653, 9.886, 19.166], [2.223, 2.844, 18.132], [8.418, 7.949, 21.986], [9.428, 1.092, 23.679], [7.528, 2.853, 20.338], [9.284, 1.123, 14.768], [6.016, 1.094, 22.931], [8.214, 2.842, 24.025], [3.072, 8.092, 23.862], [6.905, 6.346, 22.306], [8.505, 1.663, 17.994], [10.164, 3.637, 13.388], [1.743, 9.838, 23.904], [4.004, 8.051, 22.03], [6.906, 2.843, 22.306], [1.666, 9.947, 19.976], [8.212, 6.336, 24.021], [7.405, 6.313, 20.273], [5.172, 4.341, 18.231], [5.746, 6.58, 17.062], [10.017, 6.083, 19.952], [9.429, 4.592, 23.666], [5.207, 9.827, 17.148], [3.96, 2.956, 19.162], [3.068, 1.09, 23.852], [10.491, 2.834, 22.962], [1.268, 8.911, 15.908], [6.906, 9.844, 22.309], [8.387, 4.59, 21.952], [2.512, 6.37, 21.999], [8.211, 9.838, 24.032], [10.49, 6.34, 22.965], [10.49, 9.838, 22.974], [6.015, 8.094, 22.933], [0.703, 4.587, 24.739], [3.962, 4.6, 22.03], [3.982, 1.165, 22.062], [3.163, 9.363, 16.239], [8.608, 4.602, 19.825], [4.686, 6.23, 18.824], [7.592, 10.368, 16.421], [9.428, 8.092, 23.674], [8.89, 7.802, 19.933], [3.07, 4.594, 23.85], [3.155, 8.306, 20.173], [0.066, 0.709, 19.489], [2.441, 9.98, 21.977], [5.563, 8.13, 19.035], [6.321, 0.743, 19.151], [6.707, 8.357, 17.1], [5.015, 9.843, 21.348], [0.702, 1.092, 24.748], [8.37, 1.026, 19.891], [1.515, 1.761, 13.709], [7.013, 8.478, 15.117], [10.196, 3.499, 19.417], [1.741, 2.839, 23.899], [0.701, 8.086, 24.746], [0.427, 8.438, 19.982], [0.125, 2.21, 18.034], [4.984, 2.878, 21.195], [3.416, 0.529, 15.334], [3.315, 4.783, 20.027], [4.564, 1.842, 17.529], [6.811, 3.74, 13.772], [6.271, 4.773, 16.07], [1.62, 6.488, 19.83], [8.108, 4.898, 17.844], [2.903, 6.497, 17.982], [8.365, 8.14, 18.088], [3.367, 5.997, 13.242], [4.435, 3.381, 15.16], [5.385, 10.201, 11.338], [0.892, 3.312, 11.618], [1.866, 5.976, 15.883], [1.722, 3.841, 15.418], [2.745, 9.828, 18.201], [6.607, 1.19, 17.233], [0.308, 3.137, 9.569], [0.08, 2.648, 14.83], [0.995, 1.488, 16.339], [4.614, 8.257, 12.882], [9.35, 8.629, 14.51], [9.743, 3.532, 16.413], [5.658, 2.46, 14.015], [8.498, 0.317, 12.475], [8.042, 10.257, 14.281]]}, "structure_after_r2SCAN": {"cell_angstrom": [10.5, 10.5, 30.0], "elements": "O O Si O Si Si Si O O O O Si O O O O O O O Si O Si O Si O Si Si O O Si O Si O O O O O Si O O Si O Si Si O O Si O O O O Si Si O O O Si O Si O O O O O O O O Si O Si Si O O O O O Hf O O Hf Hf Hf O O Hf O O O O O Hf O O Hf Hf Hf Hf O O O O O Hf O Hf O O O Hf O O O O O O O Hf Hf Hf Hf Hf O Hf Hf O O O O O O Hf O O Hf O O O Hf O O Hf O O O O O Lu Lu O O O O O O Lu Lu O O Nb O Nb O O O O Nb O Nb", "tags": "101011100100100101101010100100100100001110111010000001001110011101100010112121111111211222211212121111211221211222221111112121111111211112211111111111111111111111111111", "positions_angstrom": [[3.653, 1.372, 10.08], [4.858, 1.587, 7.721], [4.912, 6.802, 9.616], [4.294, 5.002, 6.799], [10.157, 6.287, 11.286], [4.259, 0.907, 11.488], [1.466, 0.543, 12.71], [9.667, 4.363, 6.204], [8.791, 8.791, 8.347], [0.429, 1.13, 11.539], [9.619, 6.216, 7.867], [8.195, 3.984, 6.824], [3.933, 6.057, 10.678], [8.882, 0.385, 5.252], [7.023, 5.058, 6.468], [9.442, 4.977, 10.638], [2.601, 3.229, 5.988], [2.955, 0.269, 12.201], [8.733, 2.56, 10.868], [2.325, 1.642, 6.088], [0.917, 7.145, 14.313], [7.65, 1.052, 6.098], [5.893, 6.483, 14.213], [9.894, 7.629, 8.603], [3.735, 7.857, 15.216], [5.708, 5.776, 7.056], [1.197, 8.036, 6.328], [6.747, 2.911, 16.011], [0.794, 8.129, 7.925], [0.125, 5.529, 6.773], [5.809, 7.855, 10.444], [8.999, 10.402, 8.353], [2.305, 1.253, 7.692], [0.129, 6.136, 16.964], [0.942, 1.291, 5.346], [7.701, 0.554, 7.65], [5.988, 5.991, 8.644], [3.509, 1.893, 8.598], [7.217, 8.65, 12.514], [9.282, 6.672, 12.562], [2.907, 5.537, 11.829], [0.524, 9.231, 5.475], [5.814, 8.816, 11.744], [4.468, 7.225, 13.884], [1.252, 5.851, 11.552], [8.339, 3.732, 8.421], [0.504, 8.664, 14.471], [3.242, 3.494, 8.608], [4.696, 9.592, 7.164], [5.389, 7.23, 6.394], [7.774, 2.646, 6.045], [4.857, 0.524, 6.463], [4.173, 8.086, 7.072], [8.328, 5.898, 15.401], [3.883, 7.493, 8.566], [3.593, 0.827, 5.479], [9.312, 3.623, 9.717], [4.866, 2.136, 12.34], [9.286, 5.348, 16.623], [1.544, 5.079, 7.433], [6.196, 0.616, 5.565], [6.461, 0.912, 14.231], [2.867, 3.954, 11.87], [10.134, 7.465, 10.186], [0.556, 6.672, 5.707], [9.153, 0.211, 9.897], [0.913, 9.651, 13.239], [10.387, 0.167, 5.832], [2.803, 8.039, 6.211], [2.924, 4.26, 7.203], [9.287, 1.078, 11.212], [10.269, 0.291, 7.443], [2.635, 3.244, 22.01], [8.334, 1.53, 21.894], [5.979, 4.996, 22.834], [3.38, 1.358, 19.975], [1.704, 6.742, 23.811], [4.939, 6.765, 21.221], [7.874, 10.078, 20.366], [7.921, 7.269, 13.858], [2.965, 2.564, 16.136], [4.657, 10.308, 19.05], [2.224, 3.24, 18.068], [8.375, 8.332, 21.907], [9.389, 1.494, 23.589], [7.474, 3.241, 20.259], [9.324, 1.319, 14.763], [5.977, 1.496, 22.842], [8.175, 3.243, 23.936], [3.034, 8.494, 23.772], [6.867, 6.748, 22.216], [8.499, 2.007, 17.908], [10.185, 3.795, 13.321], [1.704, 10.24, 23.815], [3.965, 8.459, 21.939], [6.868, 3.245, 22.216], [1.669, 10.304, 19.869], [8.173, 6.738, 23.931], [7.377, 6.691, 20.19], [5.164, 4.699, 18.177], [5.768, 6.901, 17.035], [10.006, 6.436, 19.877], [9.391, 4.994, 23.576], [5.239, 10.184, 17.042], [3.949, 3.334, 19.098], [3.03, 1.492, 23.762], [10.453, 3.236, 22.873], [1.276, 9.232, 15.792], [6.868, 10.246, 22.219], [8.35, 4.983, 21.873], [2.478, 6.764, 21.915], [8.173, 10.24, 23.942], [10.452, 6.741, 22.875], [10.451, 10.24, 22.884], [5.977, 8.496, 22.843], [0.664, 4.989, 24.649], [3.925, 5.003, 21.949], [3.947, 1.555, 21.98], [3.165, 9.647, 16.154], [8.597, 4.968, 19.755], [4.688, 6.613, 18.763], [7.679, 10.603, 16.431], [9.39, 8.494, 23.585], [8.897, 8.175, 19.87], [3.032, 4.996, 23.761], [3.134, 8.681, 20.081], [0.076, 1.052, 19.402], [2.418, 10.36, 21.896], [5.541, 8.529, 18.943], [6.351, 1.102, 19.062], [6.716, 8.685, 17.036], [4.994, 10.242, 21.252], [0.664, 1.494, 24.658], [8.389, 1.432, 19.813], [1.464, 1.859, 13.652], [7.025, 8.746, 15.048], [10.124, 3.768, 19.417], [1.703, 3.241, 23.809], [0.663, 8.488, 24.656], [0.42, 8.797, 19.908], [0.171, 2.569, 17.97], [4.937, 3.27, 21.122], [3.458, 0.818, 15.271], [3.293, 5.177, 19.951], [4.574, 2.155, 17.524], [6.799, 3.947, 13.58], [6.275, 5.068, 16.068], [1.608, 6.859, 19.722], [8.126, 5.169, 17.767], [2.915, 6.865, 17.886], [8.364, 8.41, 18.027], [3.382, 6.15, 13.281], [4.464, 3.673, 15.124], [5.437, 10.323, 11.291], [0.926, 3.412, 11.559], [1.919, 6.177, 15.817], [1.753, 4.052, 15.327], [2.75, 10.189, 18.091], [6.672, 1.48, 17.14], [0.327, 3.184, 9.518], [0.105, 2.817, 14.761], [1.047, 1.749, 16.335], [4.637, 8.376, 12.776], [9.357, 8.794, 14.477], [9.769, 3.766, 16.343], [5.662, 2.706, 13.963], [8.559, 0.416, 12.475], [8.065, 10.462, 14.28]]}, "run_times": ["melt and quench of 2 cells with the learned potential PET-MAD, 64 runs (168 atoms): 2,389 to 7,216 s each on 4 vCPUs (AMD EPYC, Intel Xeon).", "r²SCAN relaxation, 128 runs (168 atoms): 129 to 948 s each on 16 vCPUs (AMD EPYC, Intel Xeon).", "HSE06 single point, 4 runs (168 atoms): 418 to 875 s each on 16 vCPUs (AMD EPYC, Intel Xeon)."]}